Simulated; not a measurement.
{"property": "core-level binding energies and their shifts (XPS)", "surface": "AlN(0001), with NH₂ on three in four of the top Al atoms and NH₃ on the rest", "species": "AlMe2Cl (chlorodimethylaluminium), adsorbed whole. Its Al is bonded to 1 N of the surface. It accepts 1 hydrogen bond.", "structure_from": "r²SCAN+rVV10 in our DFT code relaxed it, after a search with a learned potential. It's the lowest structure found in which the adsorbate stays whole, and its reactions, which may lead lower, weren't searched for. In that functional it lies at -1.41 eV from the clean slab and the free adsorbate.", "series": ["Core levels after adsorption of the methylaluminium chlorides on AlN(0001), with NH₂ on three in four of the top Al atoms and NH₃ on the rest, changing the number of Cl", "Core levels after adsorption of compounds of Al on AlN(0001), with NH₂ on three in four of the top Al atoms and NH₃ on the rest, changing the ligands", "Core levels after adsorption of AlMe2Cl on NHx-ended nitrides, changing the nitride", "Core levels after adsorption of AlMe2Cl on AlN(0001), changing how the surface is ended"], "slab": "The slab was cut from the bulk crystal, with 4 bilayers, and H on three in four of the back's N atoms, which fills its bands. The lowest 2 bilayers and those H are held. The best arrangements from annealing with the learned potential PET-MAD-S were at most 0.01 eV lower in DFT. Here its cell has 60 N, 49 Al, 42 H, 2 C and Cl in all, on 1.00 nm², which makes 1.00 of the added species per nm². The slab is undoped, so the field of the crystal's spontaneous polarisation isn't screened by carriers. Its lowest empty level lies at its back, which narrows its gap and can take an adsorbate's electron.", "definition": "A binding energy is the energy that takes one electron out of that atom's core shell, with the other electrons relaxed and the nuclei held, as in the main line of an X-ray photoelectron spectrum (XPS). It counts from the clean face's vacuum level, with the substrate's own lines held where they are on the clean face, as spectra are aligned in practice. A measured spectrum counts from the sample's Fermi level, and so lies several eV lower, so it's the distances between the lines here, the substrate's included, that compare with one. A shift is this line less the other, so that a positive one is a higher binding energy. Its initial-state part is the change in the depth of the shell's Kohn–Sham level without a hole, and its final-state part is the rest, which is negative where the hole is better screened. Satellites, multiplets and vibrations are left out.", "method": "Plane-wave PAW DFT in VASP 6.6.1, in r²SCAN, HSE06 and PBEsol, all on that one structure, with a cutoff of 450 eV, real-space projectors, Gaussian smearing of 0.05 eV, the Γ point, and the Coulomb kernel cut off across the vacuum. The PAW files are N_GW, Al_GW, H, C and Cl_GW. Each energy is the difference of two self-consistent total energies, with and without the hole (ΔSCF). The hole is spherical and has no spin, and the rest of the core is frozen. The runs have no spin. The electron leaves the slab. Our own classical correction turns the thin slab, with a hole in every cell, into a thick solid with one hole. It treats the hole as a charge in a layered dielectric (after Komsa and Pasquarello, Phys. Rev. Lett. 110, 095505, 2013), whose permittivity is the slab's own answer to a field in r²SCAN. With a hole the bands' fillings are held, with few or no empty bands, so VASP's warnings of too few bands and of their order are expected. The energy is minimised until a step gains under 3 meV, or for at most 16 steps (twice, if those still gain over 30), in PBEsol from the ground state's orbitals, and then in each other functional from the last one's. That aims at the state which grows out of the ground state, though where the hole pulls an empty level down, electrons can drift into it. Charges are Bader's, from critic2, and count the hole's own. They're only a rough guide to a shift, since a hole makes its atom's basin swell, and the border between two atoms of one element moves easily. So a species' gain of Bader electrons overstates what the hole draws from the slab, most of all where its atom is bonded to the surface. A bond here is a distance within about 0.4 Å of the sum of two covalent radii.", "scale": "The calculation gives only differences, so each functional is made to match one measured line of each element, which no shift depends on: Al 2p3/2 at 72.7 eV from the Fermi level in aluminium (as given by Preobrajenski et al., 2021), with HSE06 made to match r²SCAN on AlCl3 gas instead; Cl 2p3/2 at 207.39 eV in HCl gas (as given by Beach, 1985); C 1s at 290.84 eV in CH4 gas (as given by Wang and Chong, 2025); N 1s at 405.52 eV in NH3 gas (as given by Jana and Herbert, 2023). ", "known_errors": "Our lab check was on OH, water and small molecules on oxides, half of them on TiO₂. r²SCAN missed 14 measured shifts between two lines of one element in one sample by 0.30 eV on average, or 11% of their mean size (HSE06 by 0.31 eV and PBEsol by 0.29 eV), and by 1.1 at most, and had the right sign in 14 of the 14 of 0.2 eV or more. It missed 4 distances between lines of unlike elements by 0.34 eV on average, or 0.16% (HSE06 by 0.26 eV and PBEsol by 0.53 eV), and by 0.5 at most. That met our own marks. It had no case like this one, with such a species on this sort of substrate, so these values' errors may be larger. The scale of Al is set in a metallic crystal, and carries over to other materials less well. On such scales r²SCAN's binding energies of gases were off from measurements by -0.1 to +0.1 eV for Sn, -1.2 to -0.3 eV for Ti, -1.1 to -0.3 eV for Cr, +0.3 to +0.4 eV for Fe and +0.2 to +0.9 eV for Co (at most 0.3%), and no other element was tested. A distance between such a line and another element's has that error too, and shifts between like compounds should be surer. On the molecules by which we chose the PAW files, r²SCAN's shifts differed on average from those of all-electron PySCF, whose whole core relaxes, by 0.15 eV for Al (6%; 6 molecules; 0.09 eV in the final-state part alone), 0.09 eV for Cl (3%; 7 molecules; 0.03 eV in the final-state part alone), 0.05 eV for C (1%; 10 molecules; 0.03 eV in the final-state part alone) and 0.04 eV for N (1%; 8 molecules; 0.02 eV in the final-state part alone). In tests on a few insulators and semiconductors, a line moved by 0.03 eV on average and 0.16 at most with the holes twice as far apart, at the same coverage (21 holes, in PBEsol); by 0.03 eV on average and 0.10 at most with a thicker slab (9 holes, in PBEsol); by 0.01 eV on average and 0.08 at most with a finer k-mesh (15 holes, in PBEsol); by 0.03 eV on average and 0.13 at most with a cutoff of 600 eV and exact projectors (9 holes, in r²SCAN). Between our thin slabs of one compound, the distance of the substrate's own lines from each other varies by up to about 0.4 eV (0.7 in SrTiO₃). No shift of a surface species from a free molecule was checked against measurements, and such a one also has the error of the face's vacuum level. The lines are for this coverage, and include the field of the species in the other cells. In three PBEsol tests outside metals, a quarter of the coverage moved a line by 0.14 to 0.37 eV, or 14 to 27% of the species' change to the vacuum level. A line also depends on its structure: bonds 0.02 Å shorter moved one molecule's Hf 4f by 0.22 eV.", "substrate": {"about": "Its own lines are of a hole on one atom near the clean slab's middle, which is only 6 Å under its outermost atoms, moved by their initial-state shifts to the mean of that element's atoms there.", "doubt": "This polar slab has a field of its own, which tilted the inner levels by about 0.38 eV a bilayer in a PBEsol test of one ending. That lowers the top's lines against the substrate's own by roughly 0.55 eV, which isn't taken out, and can be most of a shift.", "binding_energy_eV": {"Al 2p3/2": {"r²SCAN": 77.44, "HSE06": 77.35, "PBEsol": 77.28}, "N 1s": {"r²SCAN": 400.7, "HSE06": 400.76, "PBEsol": 400.84}}, "standard_deviation_of_those_atoms'_levels_in_r²SCAN_eV": {"Al": 0.2, "N": 0.01}, "electronic_permittivity_in_the_slab's_middle_in_r²SCAN": 4.3, "change_of_the_vacuum_level_from_the_clean_face's_in_r²SCAN_eV": 1.52}, "lines": [{"line": "Al 2p3/2", "atom": "Al1", "which_is": "Al in AlMe2Cl, bonded to 2 C and Cl, and to N of the surface", "atoms_like_it_with_itself": 1, "bond_lengths_ang": {"C": [1.97, 1.97], "Cl": [2.2], "surface N": [2.03]}, "height_over_the_clean_face's_outermost_heavy_atom_ang": 2.1, "binding_energy_eV": {"r²SCAN": 77.09, "HSE06": 77.02, "PBEsol": 76.99}, "shifts": [{"from": "the substrate's own line", "eV": {"r²SCAN": -0.35, "HSE06": -0.33, "PBEsol": -0.3}, "initial-state_part_in_r²SCAN_eV": -0.81, "final-state_part_in_r²SCAN_eV": 0.46}, {"from": "free AlMe2Cl's Al bonded to 2 C and Cl", "eV": {"r²SCAN": -3.37, "HSE06": -3.41, "PBEsol": -3.38}, "initial-state_part_in_r²SCAN_eV": -2.03, "final-state_part_in_r²SCAN_eV": -1.34}], "in_r²SCAN": {"bader_charge_without_and_with_the_hole_e": [2.32, 2.4], "species'_gain_of_bader_electrons_with_the_hole": 0.22, "correction_for_the_hole's_images_already_included_eV": 3.81}}, {"line": "Cl 2p3/2", "atom": "Cl2", "which_is": "Cl in AlMe2Cl, bonded to Al", "atoms_like_it_with_itself": 1, "bond_lengths_ang": {"Al": [2.2]}, "hydrogen_bonds": ["accepted from N, 2.42 Å from the H"], "height_over_the_clean_face's_outermost_heavy_atom_ang": 2.8, "binding_energy_eV": {"r²SCAN": 202.45, "HSE06": 202.41, "PBEsol": 202.49}, "shifts": [{"from": "free AlMe2Cl's Cl bonded to Al", "eV": {"r²SCAN": -2.9, "HSE06": -2.92, "PBEsol": -2.87}, "initial-state_part_in_r²SCAN_eV": -1.75, "final-state_part_in_r²SCAN_eV": -1.15}], "in_r²SCAN": {"bader_charge_without_and_with_the_hole_e": [-0.83, 0.0], "species'_gain_of_bader_electrons_with_the_hole": 0.1, "correction_for_the_hole's_images_already_included_eV": 3.86}}, {"line": "C 1s", "atom": "C3", "which_is": "C in AlMe2Cl, bonded to 3 H and Al", "atoms_like_it_with_itself": 2, "bond_lengths_ang": {"H": [1.09, 1.09, 1.1], "Al": [1.97]}, "height_over_the_clean_face's_outermost_heavy_atom_ang": 2.8, "binding_energy_eV": {"r²SCAN": 287.07, "HSE06": 287.09, "PBEsol": 287.19}, "shifts": [{"from": "free AlMe2Cl's C bonded to 3 H and Al", "eV": {"r²SCAN": -2.83, "HSE06": -2.85, "PBEsol": -2.8}, "initial-state_part_in_r²SCAN_eV": -1.74, "final-state_part_in_r²SCAN_eV": -1.09}], "in_r²SCAN": {"bader_charge_without_and_with_the_hole_e": [-0.71, -1.37], "species'_gain_of_bader_electrons_with_the_hole": 0.1, "range_of_the_like_atoms'_initial-state_shifts_from_this_one_eV": [0.0, 0.05], "correction_for_the_hole's_images_already_included_eV": 3.9}}, {"line": "N 1s", "atom": "N4", "which_is": "surface N bonded to 2 H and Al, and to Al of the species", "atoms_like_it_with_itself": 1, "bond_lengths_ang": {"H": [1.03, 1.05], "Al": [1.96], "species Al": [2.03]}, "hydrogen_bonds": ["accepted from N, 2.37 Å from the H", "donated to N, 1.87 Å from the H", "donated to N, 2.07 Å from the H"], "height_over_the_clean_face's_outermost_heavy_atom_ang": 0.1, "binding_energy_eV": {"r²SCAN": 402.06, "HSE06": 402.08, "PBEsol": 402.04}, "shifts": [{"from": "the substrate's own line", "eV": {"r²SCAN": 1.36, "HSE06": 1.32, "PBEsol": 1.2}, "initial-state_part_in_r²SCAN_eV": 0.7, "final-state_part_in_r²SCAN_eV": 0.66}], "in_r²SCAN": {"bader_charge_without_and_with_the_hole_e": [-1.78, -1.51], "correction_for_the_hole's_images_already_included_eV": 3.49}}], "agreement_of_the_functionals": {"shifts_whose_sign_they_agree_on": 5, "shifts_whose_sign_they_disagree_on": 0, "their_mean_span": "0.07 eV, or 3% of the shifts' mean size"}, "clean_face's_top_atoms'_binding_energies_in_r²SCAN_eV": ["N bonded to 2 H and Al, 0.0 Å deep: 401.50", "Al bonded to 4 N, 1.8 Å deep: 77.08", "N bonded to 3 H and Al, 0.0 Å deep: 403.39", "N bonded to 4 Al, 2.5 Å deep: 400.50"], "structure": {"about": "In Å, with z along the outward normal. The atoms with lines are numbered, and the rest of the species and the slab's nearest atoms follow.", "cell_ang": [[10.752, 0.0, 0.0], [-5.376, 9.311, 0.0], [0.0, 0.0, 25.0]], "atoms": ["Al1 0.00 0.00 0.00", "Cl2 0.70 1.97 0.68", "C3 -1.81 -0.30 0.72", "N4 0.01 0.34 -2.01", "C 1.30 -1.33 0.64", "H 1.13 -1.36 1.72", "H 2.35 -1.05 0.51", "H 1.20 -2.36 0.29", "H -2.20 -1.31 0.60", "H -2.60 0.40 0.43", "H -1.67 -0.15 1.80", "H -0.75 1.03 -1.94", "H 0.88 0.93 -1.99", "Al 0.01 0.13 -3.96", "H -2.62 0.93 -1.59", "H -2.17 -0.85 -1.58", "H 2.11 -0.70 -1.71", "H 0.14 -2.05 -1.75", "H 0.53 2.97 -1.52", "H 2.63 -2.20 -1.65", "H 0.89 -3.53 -1.88", "H -2.64 -2.37 -1.80", "N 2.75 -1.34 -2.17", "N 0.05 -2.97 -2.16", "N -2.78 -1.42 -2.15", "H -1.06 3.04 -1.85", "N 2.56 1.71 -2.15", "N -2.67 1.77 -2.14", "H 2.96 1.03 -1.51", "H 2.46 2.58 -1.65", "N -0.88 1.68 -4.59", "H -3.56 2.19 -1.85", "N -0.14 3.42 -2.13", "H -0.82 -3.40 -1.81", "H -4.48 -0.51 -1.88"]}, "run_times": ["the ground state of a slab in VASP, in PBEsol and then r²SCAN and then HSE06, with its answer to a field (154 atoms): 697 s on 16 vCPUs (AMD EPYC).", "a core hole of a slab in VASP, in PBEsol and then r²SCAN and then HSE06, 4 runs (154 atoms): 409 to 577 s each on 16 vCPUs (AMD EPYC)."]}